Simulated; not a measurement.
{"step": "Ta(NH)F4* → Ta(NH)F3* + F*", "face": "ε-TaN(10-11)", "about": "Part of a network of reactions for the thermal atomic layer deposition of TaN on itself. The slab was cut from the crystal at rev-vdW-DF2's lattice (a = 5.210, c = 2.913 Å), and is 9.2 Å thick, with its lowest 58% of atoms held and N outermost. In rev-vdW-DF2 it had the lowest surface energy of 12 endings with the film's own formula, of 4 low-index faces that aren't polar, each in its smallest cell. In rev-vdW-DF2's tests of this slab with Cl, CO and an adatom, a finer k-mesh than the energies' moved an energy of adsorption by up to 0.02 eV (0.7%), a wider cell (where the site was the same) by 0.006 eV (0.3%), and more held layers by 0.03 eV (1.1%), where the percentages are of those energies' mean size. Vibrations are taken on a rigid slab, so by the reduced mass the stretch of a bond to one of its N, other than H's, can be a quarter or more too low. The film is taken to be this form of the crystal, though it may grow in another, or be amorphous.", "method": "Plane-wave PAW DFT in our DFT code. rev-vdW-DF2 made the structures and vibrations, from starts that learned potentials proposed, and r²SCAN+rVV10, optB88-vdW and RPBE are single points on those structures. optB88-vdW is close kin to rev-vdW-DF2, so their agreement shows little, and RPBE has no dispersion, so it binds large fragments too weakly. A star marks what is adsorbed. Each fragment is alone in its cell on a clean face, where a film that grows is crowded and rough. Energies are electronic, with no zero-point energy unless they say so. The slab is Ta48N48, with its lowest 56 atoms held, in a cell of 1.12 nm² by 25 Å, with a dipole correction. Its k-mesh is 2×2 shifted for structures and 3×3 shifted for energies, which are extrapolated from a Gaussian smearing of 0.2 eV. Each energy had a search for lower electronic states. rev-vdW-DF2's also tested for a magnet, and the other methods have spin only where it found one. Wavenumbers are with the slab held still, so by the reduced mass the stretch of a bond to one of its atoms is too low, by up to about half where that atom is much the lighter. Reactants and products are each at their lowest found, and apart, from runs that aren't among those timed here. Atoms count as bonded within 1.22 times the sum of their covalent radii plus 0.1 Å, and hollows of different stacking aren't told apart.", "search": "The learned potential PET-MAD began 18 scans and 40 guesses with the bonds half made, and refined the lowest, which it also tried at 24 other places. Another learned potential climbed from 32 copies of the lowest tops. DFT tried 2 of the lowest paths, and a lower one may exist. Moves between sites and conformers are taken to be faster than the step. One calculator jumped between all these structures, which is the likely cause of any warning on its trajectory's energy.", "known_errors": ["Against 15 barriers of small molecules on Ru, Rh, Ir and NiAl, derived from measurements (three are those of functionals that match molecular beams, one of them RPBE), the mean absolute error was 0.41 eV (46% of the mean size) in rev-vdW-DF2, 0.50 (55%) in r²SCAN+rVV10, 0.35 (39%) in optB88-vdW and 0.16 (18%) in RPBE. On average rev-vdW-DF2 put the 7 from the gas 0.56 eV (77%) too low, the 5 splittings on the surface 0.29 eV (31%) too low and the 3 recombinations 0.28 eV (22%) too high. In rev-vdW-DF2, 29 differences between them of over 0.2 eV (0.87 on average) were 58% off, and 86% had the right sign. So rev-vdW-DF2 missed our pass mark (0.2 eV and 25%, with differences under 50% off and 85% right in sign). RPBE met it. Trends between faces are barely tested. No measured case had a halogen, a precursor or a large ligand, or was on Mo or a silicide.", "In all 26 whole reactions that were checked against tabulated enthalpies (of metal halides, carbonyls and RuO₄), all four methods put the way from the gaseous precursor to the film too far uphill, by a mean 1.6 to 1.9 eV a molecule (47% to 57% of the mean size). Their spread doesn't show this error, and how it's shared among the steps is unknown.", "A random 162 steps were searched again on PET-MAD alone, about three times as hard and from another seed. In rev-vdW-DF2 its top was over 0.1 eV lower (about 14% of a typical barrier) in 24, and that much higher in 11. Only 10 of the lower ones were converged saddles that lead to the products, and those were at most 0.5 eV lower.", "As a test of the program alone, VASP made r²SCAN+rVV10 single points on the same structures for 1099 steps of smaller fragments without spin. Its barriers differed from our DFT code's by a mean 0.004 eV (0.6% of their mean size), and by at most 0.03."], "outcome": "The top is a saddle that was converged on DFT's forces, with a negative curvature along its mode. DFT relaxations from its two sides gave the structures before and after it. Those could stop at 0.05 eV/Å, so either may be a shelf and no true minimum.", "top_above_the_reactants_eV": {"rev-vdW-DF2": 0.17, "r²SCAN+rVV10": 0.18, "optB88-vdW": 0.19, "RPBE": 0.45, "range": "0.28 eV, 113% of their mean size (0.02 eV without RPBE)"}, "reaction_energy_eV": {"rev-vdW-DF2": -1.17, "r²SCAN+rVV10": -1.14, "optB88-vdW": -1.2, "RPBE": -1.4, "range": "0.26 eV, 21% of their mean size (0.06 eV without RPBE)", "signs": "agree"}, "rates": {"about": "By transition-state theory, at kT/h over the highest in free energy of the top and the two sides, with no tunnelling, diffusion or count of equivalent paths. Where two fragments meet, a constant is per site, and is to be multiplied by both coverages. The adsorbate's atoms vibrate harmonically on a rigid slab, with imaginary modes and those under 50 cm⁻¹ raised to that, which understates the entropy of what is loosely bound.", "°C": [200, 300, 400], "forward": {"rev-vdW-DF2_zero_point_change_to_the_top_eV": -0.05, "rev-vdW-DF2_prefactor_over_the_top_at_300_°C_per_s": "4.8e+12", "log10_rate_constant_per_s": {"rev-vdW-DF2": [11.3, 11.6, 11.8], "r²SCAN+rVV10": [11.3, 11.6, 11.8], "optB88-vdW": [11.2, 11.5, 11.7], "RPBE": [8.4, 9.2, 9.8], "range": [2.9, 2.4, 2.0], "range_without_RPBE": [0.1, 0.1, 0.1]}}, "backward": {"rev-vdW-DF2_zero_point_change_to_the_top_eV": -0.03, "rev-vdW-DF2_prefactor_over_the_top_at_300_°C_per_s": "1.2e+12", "log10_rate_constant_per_s": {"rev-vdW-DF2": [-1.8, 0.6, 2.3], "r²SCAN+rVV10": [-1.6, 0.8, 2.5], "optB88-vdW": [-2.4, 0.1, 1.9], "RPBE": [-7.3, -3.9, -1.5], "range": [5.7, 4.7, 4.0], "range_without_RPBE": [0.8, 0.7, 0.6]}}}, "in_rev-vdW-DF2": {"apart": {"Ta(NH)F4*": "Ta to 1 N and 2 Ta; F to 1 Ta (×2); N to 2 Ta", "Ta(NH)F3*": "Ta to 1 N and 4 Ta; F to 1 Ta; N to 2 Ta", "F*": "F to 1 Ta"}, "along_the_path": {"before": {"eV_against_the_top_on_the_structures_mesh": 0.0, "parting_Ta1–F5_Å": 2.31, "bonded": "Ta to 2 N and 4 Ta; F to 1 Ta (×3); N to 2 Ta"}, "top": {"eV_against_the_top_on_the_structures_mesh": 0.0, "parting_Ta1–F5_Å": 2.49, "bonded": "Ta to 2 N and 4 Ta; F to 1 Ta (×3); N to 2 Ta"}, "after": {"eV_against_the_top_on_the_structures_mesh": -0.05, "parting_Ta1–F5_Å": 3.13, "bonded": "Ta to 2 N and 4 Ta; F to 1 Ta (×3); N to 2 Ta"}}, "at_the_top": {"bonds_to_the_slab_Å": {"Ta1–N(s)": [2.05, 2.15], "Ta1–Ta(s)": [2.81, 3.26, 3.32, 3.36], "F2–Ta(s)": [2.25], "F3–Ta(s)": [2.05], "F5–Ta(s)": [2.05], "N6–Ta(s)": [2.17, 2.22]}, "own_bonds_Å": {"Ta1–F2": 2.05, "Ta1–F3": 2.16, "Ta1–F4": 1.89, "Ta1–F5": 2.49, "Ta1–N6": 2.11, "N6–H7": 1.03}, "bader_charge_e": -1.17, "bader_charges_e": {"Ta1": 2.68, "F2": -0.71, "F3": -0.7, "F4": -0.64, "F5": -0.73, "N6": -1.4, "H7": 0.34}, "work_function_eV": {"clean": 4.28, "with_it": 4.9}, "d_band_centre_of_the_bonded_atoms_when_clean_eV": 0.92, "largest_move_of_a_slab_atom_Å": 0.16, "wavenumbers_cm-1": "46i 86 103 108 140 168 187 211 247 309 327 406 419 429 439 448 538 544 634 871 3266", "structure_Å": "Ta1 0.00 0.00 1.13; F2 0.55 1.96 1.34; F3 2.14 0.08 1.46; F4 -0.38 -0.45 2.93; F5 1.24 -2.16 1.09; N6 -1.79 1.02 0.67; H7 -2.57 0.51 1.11; Ta(s) -1.42 0.05 -1.29; Ta(s) 0.62 2.68 -0.79; Ta(s) 0.58 -2.64 -0.79; N(s) 0.66 0.58 -0.83; Ta(s) 2.84 0.05 -0.47; N(s) -0.97 -1.51 0.13; Ta(s) -2.58 2.68 -0.48"}}, "run_times": ["a search for a fragment's poses with the learned potential PET-MAD (103 atoms): 801 s on 16 vCPUs (Intel Xeon).", "a search for a step's saddles with the learned potential PET-MAD (103 atoms): 1,187 s on 16 vCPUs (AMD EPYC).", "rev-vdW-DF2 search for a saddle and its ends in our DFT code, with the learned potential PET-MAD choosing the steps (103 atoms): 1,074 s on 16 vCPUs (Intel Xeon).", "rev-vdW-DF2 relaxation of a slab in our DFT code (96 atoms): 72 s on 16 vCPUs (AMD EPYC).", "rev-vdW-DF2 single point on a slab in our DFT code, with a search for lower electronic states, 3 runs (96 to 103 atoms): 51 to 2,102 s each on 16 vCPUs (Intel Xeon).", "r²SCAN+rVV10 single point on a slab in our DFT code, with a search for lower electronic states, 2 runs (96 to 103 atoms): 514 to 815 s each on 16 vCPUs (Intel Xeon).", "optB88-vdW single point on a slab in our DFT code, with a search for lower electronic states, 2 runs (96 to 103 atoms): 78 to 119 s each on 16 vCPUs (AMD EPYC).", "RPBE single point on a slab in our DFT code, with a search for lower electronic states, 2 runs (96 to 103 atoms): 73 to 153 s each on 16 vCPUs (AMD EPYC, Intel Xeon).", "searches for saddles and their ends with a learned potential, and not DFT (103 atoms): 29 s on one shared H100.", "rev-vdW-DF2 force constants of an adsorbate by finite differences in our DFT code, 2 runs (103 atoms): 564 to 812 s each on 16 vCPUs (Intel Xeon)."]}